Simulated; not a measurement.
{"material": "amorphous Hf₀.₈Sr₀.₂O₁.₅₄N₀.₁₇ on GaN", "family": "amorphous insulators on GaN and silicon carbide", "design": {"channel": "GaN", "host": "Hf", "guest": "Sr", "share": 0.2, "nitrogen": 0.1}, "what": "one periodic stack of amorphous Hf₀.₈Sr₀.₂O₁.₅₄N₀.₁₇ and GaN(0001), with two interfaces", "formula": "Ga120Hf32Sr8H18N128O69", "method": "Quenched from the melt with the learned potential PET-MAD, and partly relaxed in r²SCAN with the channel's inner planes held. The barriers use this stack's line-up, HSE06 edges for the channel, and dielectric-dependent PBE0 edges for the vibrating glass. The channel is two mirrored halves, whose backs are capped with hydrogen and face each other across a gap.", "check_against_measurements": {"summary": "Barriers for holes were compared with 18 photoemission values from three groups, mostly of simple oxides on GaN. A change of insulator within one group's values was 0.63 eV off, against 1.03 eV for predicting no change, but among the metal oxides alone it was hardly better than predicting no change. Barriers for electrons failed the same check (1.6 eV off, no better than no change), and oxynitrides, the interface's own dipole and the other properties are unchecked.", "properties": {"barrier for holes": {"bar": "missed, with an error in a change of 0.63 eV, where 0.5 was allowed and predicting no change gives 1.03", "least_change_taken_as_resolved": "0.65 eV"}}, "failed": {"barrier for electrons": "an error in a change of 1.63 eV, against a bar of 0.50 and 1.60 for predicting no change"}}, "known_limit": "Against 12 measured cases on GaN and SiC, ten of this method's conduction edges were within about 0.8 eV, as often high as low. MgO's was about 3 eV too low, and that of an oxide of Al and Ti 1.5 eV too high. So a change in the barrier for electrons between insulators was no better than predicting none.", "caveats": ["By our own rule, a cell is partly crystallised if its cations' strongest Bragg peak is over half a perfect crystal's. Glassy ones have 0.15 to 0.4 of it, and some lie between.", "The hybrid's gaps of these glasses can miss those of real films by about 2 eV either way. Silica's is 9.9 eV against a measured 8.9 (Afanas'ev and Stesmans, 2000), and MgO's barriers on GaN are 2.3 eV for holes and 0.1 for electrons, against a measured 1.2 and 2.8 (Supardan and colleagues, 2019)."], "against_photoemission": "This very pair wasn't compared. In the check's HfO₂ on GaN, the barrier for holes is 0.31 eV above the median of 2 series of measurements (whose values span 1.3 eV). Nitrogen moves the valence edge, and this design may miss by another amount.", "quench_ps": 13.8, "partly_crystallised": false, "strongest_bragg_peak_of_the_cations": 0.242, "barriers_ev": {"electrons": 1.504, "holes": 0.66}, "r2scan_gap_at_one_k_point_ev": 2.142, "largest_force_left_ev_angstrom": 0.097, "structure_from_learned_potential": {"lattice_angstrom": [[9.567, 5.524, 0.0], [-9.567, 5.524, 0.0], [0.0, 0.0, 47.037]], "sites_fractional": [["Ga", 0.9994, 0.496, 0.5957], ["Ga", 0.1658, 0.8295, 0.5955], ["Ga", 0.9987, 0.9974, 0.596], ["Ga", 0.1628, 0.3299, 0.5937], ["Ga", 0.3352, 0.6668, 0.5952], ["Ga", 0.3279, 0.1624, 0.5966], ["Ga", 0.4979, 0.4959, 0.5946], ["Ga", 0.6633, 0.8283, 0.5966], ["Ga", 0.4949, 0.9981, 0.5979], ["Ga", 0.6674, 0.3299, 0.5962], ["Ga", 0.8291, 0.662, 0.5984], ["Ga", 0.8301, 0.1598, 0.5977], ["N", 0.1663, 0.6633, 0.5823], ["N", 0.3307, 0.9977, 0.5827], ["N", 0.164, 0.1622, 0.5816], ["N", 0.3336, 0.4992, 0.5818], ["N", 0.501, 0.8348, 0.5833], ["N", 0.4981, 0.3279, 0.5828], ["N", 0.6664, 0.6644, 0.5831], ["N", 0.8302, 0.9938, 0.583], ["N", 0.6635, 0.1613, 0.5836], ["N", 0.8328, 0.4989, 0.5835], ["N", 0.996, 0.8281, 0.5838], ["N", 0.9919, 0.3276, 0.5821], ["Ga", 0.1666, 0.6662, 0.541], ["Ga", 0.3335, 0.0001, 0.5413], ["Ga", 0.1666, 0.1657, 0.5407], ["Ga", 0.3337, 0.5002, 0.5406], ["Ga", 0.5006, 0.8342, 0.5415], ["Ga", 0.4996, 0.3321, 0.5413], ["Ga", 0.6674, 0.6669, 0.5414], ["Ga", 0.833, 0.9995, 0.5415], ["Ga", 0.6663, 0.1656, 0.5418], ["Ga", 0.8333, 0.5002, 0.5416], ["Ga", 0.9991, 0.8325, 0.5417], ["Ga", 0.9981, 0.3323, 0.541], ["N", 0.0, 0.5, 0.5277], ["N", 0.1667, 0.8333, 0.5277], ["N", 0.0, 0.0, 0.5277], ["N", 0.1667, 0.3333, 0.5277], ["N", 0.3333, 0.6667, 0.5277], ["N", 0.3333, 0.1667, 0.5277], ["N", 0.5, 0.5, 0.5277], ["N", 0.6667, 0.8333, 0.5277], ["N", 0.5, 0.0, 0.5277], ["N", 0.6667, 0.3333, 0.5277], ["N", 0.8333, 0.6667, 0.5277], ["N", 0.8333, 0.1667, 0.5277], ["Ga", 0.0, 0.5, 0.4861], ["Ga", 0.1667, 0.8333, 0.4861], ["Ga", 0.0, 0.0, 0.4861], ["Ga", 0.1667, 0.3333, 0.4861], ["Ga", 0.3333, 0.6667, 0.4861], ["Ga", 0.3333, 0.1667, 0.4861], ["Ga", 0.5, 0.5, 0.4861], ["Ga", 0.6667, 0.8333, 0.4861], ["Ga", 0.5, 0.0, 0.4861], ["Ga", 0.6667, 0.3333, 0.4861], ["Ga", 0.8333, 0.6667, 0.4861], ["Ga", 0.8333, 0.1667, 0.4861], ["N", 0.1667, 0.6667, 0.4725], ["N", 0.3333, 1.0, 0.4725], ["N", 0.1667, 0.1667, 0.4725], ["N", 0.3333, 0.5, 0.4725], ["N", 0.5, 0.8333, 0.4725], ["N", 0.5, 0.3333, 0.4725], ["N", 0.6667, 0.6667, 0.4725], ["N", 0.8333, 1.0, 0.4725], ["N", 0.6667, 0.1667, 0.4725], ["N", 0.8333, 0.5, 0.4725], ["N", 0.0, 0.8333, 0.4725], ["N", 1.0, 0.3333, 0.4725], ["Ga", 0.1667, 0.6667, 0.4309], ["Ga", 0.3333, 1.0, 0.4309], ["Ga", 0.1667, 0.1667, 0.4309], ["Ga", 0.3333, 0.5, 0.4309], ["Ga", 0.5, 0.8333, 0.4309], ["Ga", 0.5, 0.3333, 0.4309], ["Ga", 0.6667, 0.6667, 0.4309], ["Ga", 0.8333, 1.0, 0.4309], ["Ga", 0.6667, 0.1667, 0.4309], ["Ga", 0.8333, 0.5, 0.4309], ["Ga", 0.0, 0.8333, 0.4309], ["Ga", 1.0, 0.3333, 0.4309], ["N", 0.0, 0.5, 0.4173], ["N", 0.1667, 0.8333, 0.4173], ["N", 0.0, 0.0, 0.4173], ["N", 0.1667, 0.3333, 0.4173], ["N", 0.3333, 0.6667, 0.4173], ["N", 0.3333, 0.1667, 0.4173], ["N", 0.5, 0.5, 0.4173], ["N", 0.6667, 0.8333, 0.4173], ["N", 0.5, 0.0, 0.4173], ["N", 0.6667, 0.3333, 0.4173], ["N", 0.8333, 0.6667, 0.4173], ["N", 0.8333, 0.1667, 0.4173], ["Ga", 0.0, 0.5, 0.3756], ["Ga", 0.1667, 0.8333, 0.3756], ["Ga", 0.0, 0.0, 0.3756], ["Ga", 0.1667, 0.3333, 0.3756], ["Ga", 0.3333, 0.6667, 0.3756], ["Ga", 0.3333, 0.1667, 0.3756], ["Ga", 0.5, 0.5, 0.3756], ["Ga", 0.6667, 0.8333, 0.3756], ["Ga", 0.5, 0.0, 0.3756], ["Ga", 0.6667, 0.3333, 0.3756], ["Ga", 0.8333, 0.6667, 0.3756], ["Ga", 0.8333, 0.1667, 0.3756], ["N", 0.1667, 0.6667, 0.362], ["N", 0.3333, 1.0, 0.362], ["N", 0.1667, 0.1667, 0.362], ["N", 0.3333, 0.5, 0.362], ["N", 0.5, 0.8333, 0.362], ["N", 0.5, 0.3333, 0.362], ["N", 0.6667, 0.6667, 0.362], ["N", 0.8333, 1.0, 0.362], ["N", 0.6667, 0.1667, 0.362], ["N", 0.8333, 0.5, 0.362], ["N", 0.0, 0.8333, 0.362], ["N", 1.0, 0.3333, 0.362], ["H", 0.3333, 1.0, 0.3403], ["H", 0.1667, 0.1667, 0.3403], ["H", 0.3333, 0.5, 0.3403], ["H", 0.5, 0.8333, 0.3403], ["H", 0.6667, 0.6667, 0.3403], ["H", 0.6667, 0.1667, 0.3403], ["H", 0.8333, 0.5, 0.3403], ["H", 0.0, 0.8333, 0.3403], ["H", 1.0, 0.3333, 0.3403], ["Ga", 0.0043, 0.5038, 0.9978], ["Ga", 0.1642, 0.8331, 0.0007], ["Ga", 0.9986, 0.999, 0.9996], ["Ga", 0.1679, 0.339, 0.0019], ["Ga", 0.3377, 0.669, 0.0007], ["Ga", 0.3313, 0.1682, 0.0088], ["Ga", 0.5003, 0.5022, 0.0], ["Ga", 0.6665, 0.8321, 0.9985], ["Ga", 0.4973, 0.0031, 1.0], ["Ga", 0.6696, 0.3324, 0.9971], ["Ga", 0.8342, 0.6659, 0.9976], ["Ga", 0.8317, 0.1668, 0.002], ["N", 0.1693, 0.6689, 0.0136], ["N", 0.3304, 0.9999, 0.0142], ["N", 0.1638, 0.1679, 0.0143], ["N", 0.3365, 0.5028, 0.0147], ["N", 0.5013, 0.8374, 0.0136], ["N", 0.5013, 0.3349, 0.013], ["N", 0.6677, 0.666, 0.0133], ["N", 0.8337, 0.9987, 0.0138], ["N", 0.6642, 0.1675, 0.0142], ["N", 0.8351, 0.5001, 0.0121], ["N", 0.9987, 0.8331, 0.0137], ["N", 0.9991, 0.3361, 0.0136], ["Ga", 0.1666, 0.6661, 0.055], ["Ga", 0.3332, 0.9976, 0.0564], ["Ga", 0.1638, 0.1663, 0.0564], ["Ga", 0.3345, 0.501, 0.0557], ["Ga", 0.5008, 0.8338, 0.0549], ["Ga", 0.5034, 0.3363, 0.0557], ["Ga", 0.6678, 0.6674, 0.0547], ["Ga", 0.8328, 0.9991, 0.0551], ["Ga", 0.6662, 0.1672, 0.0552], ["Ga", 0.8341, 0.5004, 0.0539], ["Ga", 0.9991, 0.8326, 0.0549], ["Ga", 0.9993, 0.3345, 0.0552], ["N", 0.0, 0.5, 0.0688], ["N", 0.1667, 0.8333, 0.0688], ["N", 0.0, 0.0, 0.0688], ["N", 0.1667, 0.3333, 0.0688], ["N", 0.3333, 0.6667, 0.0688], ["N", 0.3333, 0.1667, 0.0688], ["N", 0.5, 0.5, 0.0688], ["N", 0.6667, 0.8333, 0.0688], ["N", 0.5, 0.0, 0.0688], ["N", 0.6667, 0.3333, 0.0688], ["N", 0.8333, 0.6667, 0.0688], ["N", 0.8333, 0.1667, 0.0688], ["Ga", 0.0, 0.5, 0.1104], ["Ga", 0.1667, 0.8333, 0.1104], ["Ga", 0.0, 0.0, 0.1104], ["Ga", 0.1667, 0.3333, 0.1104], ["Ga", 0.3333, 0.6667, 0.1104], ["Ga", 0.3333, 0.1667, 0.1104], ["Ga", 0.5, 0.5, 0.1104], ["Ga", 0.6667, 0.8333, 0.1104], ["Ga", 0.5, 0.0, 0.1104], ["Ga", 0.6667, 0.3333, 0.1104], ["Ga", 0.8333, 0.6667, 0.1104], ["Ga", 0.8333, 0.1667, 0.1104], ["N", 0.1667, 0.6667, 0.124], ["N", 0.3333, 1.0, 0.124], ["N", 0.1667, 0.1667, 0.124], ["N", 0.3333, 0.5, 0.124], ["N", 0.5, 0.8333, 0.124], ["N", 0.5, 0.3333, 0.124], ["N", 0.6667, 0.6667, 0.124], ["N", 0.8333, 1.0, 0.124], ["N", 0.6667, 0.1667, 0.124], ["N", 0.8333, 0.5, 0.124], ["N", 0.0, 0.8333, 0.124], ["N", 1.0, 0.3333, 0.124], ["Ga", 0.1667, 0.6667, 0.1656], ["Ga", 0.3333, 1.0, 0.1656], ["Ga", 0.1667, 0.1667, 0.1656], ["Ga", 0.3333, 0.5, 0.1656], ["Ga", 0.5, 0.8333, 0.1656], ["Ga", 0.5, 0.3333, 0.1656], ["Ga", 0.6667, 0.6667, 0.1656], ["Ga", 0.8333, 1.0, 0.1656], ["Ga", 0.6667, 0.1667, 0.1656], ["Ga", 0.8333, 0.5, 0.1656], ["Ga", 0.0, 0.8333, 0.1656], ["Ga", 1.0, 0.3333, 0.1656], ["N", 0.0, 0.5, 0.1793], ["N", 0.1667, 0.8333, 0.1793], ["N", 0.0, 0.0, 0.1793], ["N", 0.1667, 0.3333, 0.1793], ["N", 0.3333, 0.6667, 0.1793], ["N", 0.3333, 0.1667, 0.1793], ["N", 0.5, 0.5, 0.1793], ["N", 0.6667, 0.8333, 0.1793], ["N", 0.5, 0.0, 0.1793], ["N", 0.6667, 0.3333, 0.1793], ["N", 0.8333, 0.6667, 0.1793], ["N", 0.8333, 0.1667, 0.1793], ["Ga", 0.0, 0.5, 0.2209], ["Ga", 0.1667, 0.8333, 0.2209], ["Ga", 0.0, 0.0, 0.2209], ["Ga", 0.1667, 0.3333, 0.2209], ["Ga", 0.3333, 0.6667, 0.2209], ["Ga", 0.3333, 0.1667, 0.2209], ["Ga", 0.5, 0.5, 0.2209], ["Ga", 0.6667, 0.8333, 0.2209], ["Ga", 0.5, 0.0, 0.2209], ["Ga", 0.6667, 0.3333, 0.2209], ["Ga", 0.8333, 0.6667, 0.2209], ["Ga", 0.8333, 0.1667, 0.2209], ["N", 0.1667, 0.6667, 0.2345], ["N", 0.3333, 1.0, 0.2345], ["N", 0.1667, 0.1667, 0.2345], ["N", 0.3333, 0.5, 0.2345], ["N", 0.5, 0.8333, 0.2345], ["N", 0.5, 0.3333, 0.2345], ["N", 0.6667, 0.6667, 0.2345], ["N", 0.8333, 1.0, 0.2345], ["N", 0.6667, 0.1667, 0.2345], ["N", 0.8333, 0.5, 0.2345], ["N", 0.0, 0.8333, 0.2345], ["N", 1.0, 0.3333, 0.2345], ["H", 0.3333, 1.0, 0.2562], ["H", 0.1667, 0.1667, 0.2562], ["H", 0.3333, 0.5, 0.2562], ["H", 0.5, 0.8333, 0.2562], ["H", 0.6667, 0.6667, 0.2562], ["H", 0.6667, 0.1667, 0.2562], ["H", 0.8333, 0.5, 0.2562], ["H", 0.0, 0.8333, 0.2562], ["H", 1.0, 0.3333, 0.2562], ["Hf", 0.0728, 0.2266, 0.7224], ["O", 0.3922, 0.5804, 0.7905], ["O", 0.1874, 0.2388, 0.8398], ["O", 0.5209, 0.4915, 0.6337], ["Hf", 0.107, 0.9204, 0.7221], ["Hf", 0.9355, 0.3113, 0.7868], ["O", 0.2429, 0.7104, 0.8549], ["O", 0.4953, 0.5049, 0.9598], ["Sr", 0.2548, 0.9586, 0.802], ["O", 0.9713, 0.3344, 0.7112], ["O", 0.4969, 0.6206, 0.9063], ["O", 0.1614, 0.985, 0.9062], ["O", 0.0939, 0.8419, 0.6831], ["O", 0.2169, 0.386, 0.6866], ["Hf", 0.3097, 0.4229, 0.8204], ["O", 0.7895, 0.7981, 0.6847], ["O", 0.3678, 0.8888, 0.6896], ["O", 0.478, 0.6659, 0.682], ["N", 0.318, 0.1601, 0.6377], ["Hf", 0.6499, 0.9989, 0.9452], ["O", 0.1829, 0.3527, 0.9636], ["O", 0.3324, 0.656, 0.9612], ["O", 0.4133, 0.8368, 0.7725], ["O", 0.9949, 0.7049, 0.8521], ["O", 0.2588, 0.5832, 0.7326], ["O", 0.0094, 0.2257, 0.7612], ["O", 0.0323, 0.7203, 0.7387], ["Hf", 0.9924, 0.6585, 0.6601], ["N", 0.6666, 0.9767, 0.6884], ["Hf", 0.0405, 0.5344, 0.7173], ["Hf", 0.8366, 0.7394, 0.8301], ["O", 0.6788, 0.5725, 0.8484], ["O", 0.9836, 0.1245, 0.6842], ["N", 0.6541, 0.8278, 0.9584], ["Sr", 0.4571, 0.2354, 0.9314], ["O", 0.2871, 0.3206, 0.7337], ["O", 0.9986, 0.0126, 0.6358], ["Hf", 0.7962, 0.9436, 0.8832], ["O", 0.3289, 0.8272, 0.9039], ["O", 0.5334, 0.2583, 0.7482], ["O", 0.2719, 0.3048, 0.9131], ["O", 0.4896, 0.0122, 0.9606], ["O", 0.741, 0.228, 0.7718], ["Sr", 0.7735, 0.2555, 0.6746], ["Hf", 0.149, 0.1841, 0.6564], ["Hf", 0.5036, 0.3144, 0.6546], ["O", 0.64, 0.4923, 0.9111], ["N", 0.154, 0.3335, 0.6325], ["Hf", 0.4043, 0.2389, 0.7177], ["O", 0.2263, 0.1055, 0.6919], ["O", 0.5015, 0.1187, 0.8058], ["O", 0.7309, 0.5255, 0.7743], ["N", 0.8395, 0.6822, 0.9576], ["O", 0.8062, 0.1227, 0.636], ["O", 0.732, 0.052, 0.9074], ["Hf", 0.5313, 0.4837, 0.877], ["O", 0.0267, 0.498, 0.7611], ["Hf", 0.6366, 0.6357, 0.6646], ["Hf", 0.8166, 0.9789, 0.6615], ["Hf", 0.1926, 0.5057, 0.6542], ["O", 0.1498, 0.6202, 0.6821], ["Sr", 0.009, 0.1885, 0.9327], ["O", 0.162, 0.8233, 0.6348], ["O", 0.839, 0.901, 0.8446], ["O", 0.652, 0.809, 0.6376], ["O", 0.2885, 0.0313, 0.7407], ["O", 0.4645, 0.3907, 0.8008], ["O", 0.5807, 0.8501, 0.8665], ["O", 0.4592, 0.9762, 0.6374], ["O", 0.0188, 0.5115, 0.6357], ["Hf", 0.5773, 0.5759, 0.7795], ["Hf", 0.392, 0.7052, 0.8807], ["O", 0.8861, 0.5233, 0.6914], ["Hf", 0.2911, 0.9782, 0.6629], ["Hf", 0.946, 0.6243, 0.7772], ["Hf", 0.3891, 0.5177, 0.713], ["O", 0.6576, 0.3264, 0.959], ["O", 0.0464, 0.7069, 0.9119], ["Hf", 0.4915, 0.8505, 0.6656], ["O", 0.9672, 0.7921, 0.7963], ["N", 0.1233, 0.4271, 0.8153], ["Hf", 0.6133, 0.2917, 0.7866], ["O", 0.3459, 0.6703, 0.6349], ["O", 0.2162, 0.9946, 0.853], ["Sr", 0.8392, 0.4715, 0.9267], ["O", 0.1636, 0.8344, 0.9609], ["O", 0.8304, 0.8232, 0.9101], ["N", 0.9958, 0.1211, 0.8814], ["O", 0.6938, 0.7492, 0.7995], ["Hf", 0.2074, 0.1474, 0.8773], ["O", 0.6668, 0.3255, 0.6358], ["O", 0.1437, 0.6941, 0.7989], ["Hf", 0.6704, 0.6707, 0.9376], ["Hf", 0.0079, 0.255, 0.8491], ["Sr", 0.4961, 0.0065, 0.7344], ["Hf", 0.0529, 0.5581, 0.8366], ["Hf", 0.0086, 0.8488, 0.9372], ["O", 0.8232, 0.6517, 0.6391], ["Hf", 0.3239, 0.4798, 0.9359], ["O", 0.5525, 0.6279, 0.7404], ["O", 0.9994, 0.0101, 0.7323], ["O", 0.0262, 0.0084, 0.9607], ["Sr", 0.6292, 0.941, 0.8161], ["O", 0.4911, 0.1743, 0.6856], ["O", 0.0329, 0.5291, 0.9587], ["Hf", 0.1683, 0.8302, 0.878], ["O", 0.8834, 0.465, 0.8089], ["O", 0.8591, 0.1667, 0.8206], ["N", 0.5126, 0.4363, 0.6908], ["O", 0.2307, 0.5586, 0.9104], ["Hf", 0.2659, 0.6428, 0.7742], ["O", 0.3887, 0.5355, 0.8551], ["O", 0.4236, 0.2776, 0.8748], ["Hf", 0.1977, 0.6901, 0.938], ["O", 0.9838, 0.4066, 0.8661], ["O", 0.8165, 0.1516, 0.9631], ["Sr", 0.7459, 0.8653, 0.7291]]}, "structure_after_r2scan": {"lattice_angstrom": [[9.567, 5.524, 0.0], [-9.567, 5.524, 0.0], [0.0, 0.0, 47.037]], "sites_fractional": [["Ga", 0.0012, 0.4973, 0.5961], ["Ga", 0.1676, 0.8308, 0.5956], ["Ga", 0.0006, 0.9993, 0.5963], ["Ga", 0.1649, 0.3318, 0.5939], ["Ga", 0.3369, 0.668, 0.5953], ["Ga", 0.3299, 0.164, 0.5969], ["Ga", 0.5002, 0.4975, 0.5948], ["Ga", 0.665, 0.83, 0.5968], ["Ga", 0.4963, 0.999, 0.598], ["Ga", 0.6695, 0.3313, 0.5964], ["Ga", 0.8313, 0.6636, 0.5985], ["Ga", 0.8314, 0.1611, 0.5979], ["N", 0.1679, 0.6644, 0.5824], ["N", 0.3324, 0.999, 0.5828], ["N", 0.1658, 0.1637, 0.5818], ["N", 0.3361, 0.501, 0.5818], ["N", 0.5024, 0.836, 0.5833], ["N", 0.5002, 0.3294, 0.5828], ["N", 0.6684, 0.6661, 0.5831], ["N", 0.8318, 0.9953, 0.5831], ["N", 0.6648, 0.1625, 0.5837], ["N", 0.8348, 0.5003, 0.5836], ["N", 0.998, 0.83, 0.5838], ["N", 0.9936, 0.3289, 0.5823], ["Ga", 0.1668, 0.6663, 0.5411], ["Ga", 0.3337, 0.0003, 0.5415], ["Ga", 0.1668, 0.1658, 0.5409], ["Ga", 0.3339, 0.5004, 0.5408], ["Ga", 0.5008, 0.8344, 0.5416], ["Ga", 0.4997, 0.3322, 0.5414], ["Ga", 0.6677, 0.6672, 0.5415], ["Ga", 0.8332, 0.9997, 0.5417], ["Ga", 0.6664, 0.1657, 0.542], ["Ga", 0.8335, 0.5004, 0.5417], ["Ga", 0.9992, 0.8327, 0.5419], ["Ga", 0.9982, 0.3324, 0.5412], ["N", 0.0, 0.5, 0.5277], ["N", 0.1667, 0.8333, 0.5277], ["N", 0.0, 0.0, 0.5277], ["N", 0.1667, 0.3333, 0.5277], ["N", 0.3333, 0.6667, 0.5277], ["N", 0.3333, 0.1667, 0.5277], ["N", 0.5, 0.5, 0.5277], ["N", 0.6667, 0.8333, 0.5277], ["N", 0.5, 0.0, 0.5277], ["N", 0.6667, 0.3333, 0.5277], ["N", 0.8333, 0.6667, 0.5277], ["N", 0.8333, 0.1667, 0.5277], ["Ga", 0.0, 0.5, 0.4861], ["Ga", 0.1667, 0.8333, 0.4861], ["Ga", 0.0, 0.0, 0.4861], ["Ga", 0.1667, 0.3333, 0.4861], ["Ga", 0.3333, 0.6667, 0.4861], ["Ga", 0.3333, 0.1667, 0.4861], ["Ga", 0.5, 0.5, 0.4861], ["Ga", 0.6667, 0.8333, 0.4861], ["Ga", 0.5, 0.0, 0.4861], ["Ga", 0.6667, 0.3333, 0.4861], ["Ga", 0.8333, 0.6667, 0.4861], ["Ga", 0.8333, 0.1667, 0.4861], ["N", 0.1667, 0.6667, 0.4725], ["N", 0.3333, 1.0, 0.4725], ["N", 0.1667, 0.1667, 0.4725], ["N", 0.3333, 0.5, 0.4725], ["N", 0.5, 0.8333, 0.4725], ["N", 0.5, 0.3333, 0.4725], ["N", 0.6667, 0.6667, 0.4725], ["N", 0.8333, 1.0, 0.4725], ["N", 0.6667, 0.1667, 0.4725], ["N", 0.8333, 0.5, 0.4725], ["N", 0.0, 0.8333, 0.4725], ["N", 1.0, 0.3333, 0.4725], ["Ga", 0.1667, 0.6667, 0.4309], ["Ga", 0.3333, 1.0, 0.4309], ["Ga", 0.1667, 0.1667, 0.4309], ["Ga", 0.3333, 0.5, 0.4309], ["Ga", 0.5, 0.8333, 0.4309], ["Ga", 0.5, 0.3333, 0.4309], ["Ga", 0.6667, 0.6667, 0.4309], ["Ga", 0.8333, 1.0, 0.4309], ["Ga", 0.6667, 0.1667, 0.4309], ["Ga", 0.8333, 0.5, 0.4309], ["Ga", 0.0, 0.8333, 0.4309], ["Ga", 1.0, 0.3333, 0.4309], ["N", 0.0, 0.5, 0.4173], ["N", 0.1667, 0.8333, 0.4173], ["N", 0.0, 0.0, 0.4173], ["N", 0.1667, 0.3333, 0.4173], ["N", 0.3333, 0.6667, 0.4173], ["N", 0.3333, 0.1667, 0.4173], ["N", 0.5, 0.5, 0.4173], ["N", 0.6667, 0.8333, 0.4173], ["N", 0.5, 0.0, 0.4173], ["N", 0.6667, 0.3333, 0.4173], ["N", 0.8333, 0.6667, 0.4173], ["N", 0.8333, 0.1667, 0.4173], ["Ga", 0.0, 0.5, 0.3756], ["Ga", 0.1667, 0.8333, 0.3756], ["Ga", 0.0, 0.0, 0.3756], ["Ga", 0.1667, 0.3333, 0.3756], ["Ga", 0.3333, 0.6667, 0.3756], ["Ga", 0.3333, 0.1667, 0.3756], ["Ga", 0.5, 0.5, 0.3756], ["Ga", 0.6667, 0.8333, 0.3756], ["Ga", 0.5, 0.0, 0.3756], ["Ga", 0.6667, 0.3333, 0.3756], ["Ga", 0.8333, 0.6667, 0.3756], ["Ga", 0.8333, 0.1667, 0.3756], ["N", 0.1667, 0.6667, 0.362], ["N", 0.3333, 1.0, 0.362], ["N", 0.1667, 0.1667, 0.362], ["N", 0.3333, 0.5, 0.362], ["N", 0.5, 0.8333, 0.362], ["N", 0.5, 0.3333, 0.362], ["N", 0.6667, 0.6667, 0.362], ["N", 0.8333, 1.0, 0.362], ["N", 0.6667, 0.1667, 0.362], ["N", 0.8333, 0.5, 0.362], ["N", 0.0, 0.8333, 0.362], ["N", 1.0, 0.3333, 0.362], ["H", 0.3333, 1.0, 0.3403], ["H", 0.1667, 0.1667, 0.3403], ["H", 0.3333, 0.5, 0.3403], ["H", 0.5, 0.8333, 0.3403], ["H", 0.6667, 0.6667, 0.3403], ["H", 0.6667, 0.1667, 0.3403], ["H", 0.8333, 0.5, 0.3403], ["H", 0.0, 0.8333, 0.3403], ["H", 1.0, 0.3333, 0.3403], ["Ga", 0.0046, 0.5049, 0.9974], ["Ga", 0.1647, 0.8342, 0.0004], ["Ga", 0.9996, 0.0003, 0.9995], ["Ga", 0.169, 0.3405, 0.0017], ["Ga", 0.3378, 0.6705, 0.0005], ["Ga", 0.3321, 0.1691, 0.0084], ["Ga", 0.5011, 0.5042, 0.9999], ["Ga", 0.6668, 0.8336, 0.9983], ["Ga", 0.4983, 0.0041, 0.9999], ["Ga", 0.6706, 0.3336, 0.9968], ["Ga", 0.835, 0.6676, 0.9972], ["Ga", 0.8326, 0.168, 0.002], ["N", 0.1694, 0.67, 0.0134], ["N", 0.3312, 0.001, 0.0141], ["N", 0.1649, 0.1695, 0.0143], ["N", 0.3373, 0.5045, 0.0147], ["N", 0.5017, 0.8383, 0.0136], ["N", 0.5022, 0.3364, 0.0128], ["N", 0.6685, 0.6677, 0.0131], ["N", 0.8347, 0.0, 0.0138], ["N", 0.6651, 0.1688, 0.0142], ["N", 0.8359, 0.5015, 0.012], ["N", 0.9997, 0.8345, 0.0136], ["N", 0.0002, 0.3376, 0.0135], ["Ga", 0.1666, 0.6662, 0.0548], ["Ga", 0.3332, 0.9976, 0.0561], ["Ga", 0.1638, 0.1665, 0.0562], ["Ga", 0.3346, 0.5013, 0.0555], ["Ga", 0.5008, 0.8338, 0.0548], ["Ga", 0.5036, 0.3366, 0.0554], ["Ga", 0.668, 0.6677, 0.0545], ["Ga", 0.8328, 0.9991, 0.0549], ["Ga", 0.6663, 0.1674, 0.055], ["Ga", 0.8343, 0.5007, 0.0537], ["Ga", 0.999, 0.8327, 0.0548], ["Ga", 0.9994, 0.3347, 0.055], ["N", 0.0, 0.5, 0.0688], ["N", 0.1667, 0.8333, 0.0688], ["N", 0.0, 0.0, 0.0688], ["N", 0.1667, 0.3333, 0.0688], ["N", 0.3333, 0.6667, 0.0688], ["N", 0.3333, 0.1667, 0.0688], ["N", 0.5, 0.5, 0.0688], ["N", 0.6667, 0.8333, 0.0688], ["N", 0.5, 0.0, 0.0688], ["N", 0.6667, 0.3333, 0.0688], ["N", 0.8333, 0.6667, 0.0688], ["N", 0.8333, 0.1667, 0.0688], ["Ga", 0.0, 0.5, 0.1104], ["Ga", 0.1667, 0.8333, 0.1104], ["Ga", 0.0, 0.0, 0.1104], ["Ga", 0.1667, 0.3333, 0.1104], ["Ga", 0.3333, 0.6667, 0.1104], ["Ga", 0.3333, 0.1667, 0.1104], ["Ga", 0.5, 0.5, 0.1104], ["Ga", 0.6667, 0.8333, 0.1104], ["Ga", 0.5, 0.0, 0.1104], ["Ga", 0.6667, 0.3333, 0.1104], ["Ga", 0.8333, 0.6667, 0.1104], ["Ga", 0.8333, 0.1667, 0.1104], ["N", 0.1667, 0.6667, 0.124], ["N", 0.3333, 1.0, 0.124], ["N", 0.1667, 0.1667, 0.124], ["N", 0.3333, 0.5, 0.124], ["N", 0.5, 0.8333, 0.124], ["N", 0.5, 0.3333, 0.124], ["N", 0.6667, 0.6667, 0.124], ["N", 0.8333, 1.0, 0.124], ["N", 0.6667, 0.1667, 0.124], ["N", 0.8333, 0.5, 0.124], ["N", 0.0, 0.8333, 0.124], ["N", 1.0, 0.3333, 0.124], ["Ga", 0.1667, 0.6667, 0.1656], ["Ga", 0.3333, 1.0, 0.1656], ["Ga", 0.1667, 0.1667, 0.1656], ["Ga", 0.3333, 0.5, 0.1656], ["Ga", 0.5, 0.8333, 0.1656], ["Ga", 0.5, 0.3333, 0.1656], ["Ga", 0.6667, 0.6667, 0.1656], ["Ga", 0.8333, 1.0, 0.1656], ["Ga", 0.6667, 0.1667, 0.1656], ["Ga", 0.8333, 0.5, 0.1656], ["Ga", 0.0, 0.8333, 0.1656], ["Ga", 1.0, 0.3333, 0.1656], ["N", 0.0, 0.5, 0.1793], ["N", 0.1667, 0.8333, 0.1793], ["N", 0.0, 0.0, 0.1793], ["N", 0.1667, 0.3333, 0.1793], ["N", 0.3333, 0.6667, 0.1793], ["N", 0.3333, 0.1667, 0.1793], ["N", 0.5, 0.5, 0.1793], ["N", 0.6667, 0.8333, 0.1793], ["N", 0.5, 0.0, 0.1793], ["N", 0.6667, 0.3333, 0.1793], ["N", 0.8333, 0.6667, 0.1793], ["N", 0.8333, 0.1667, 0.1793], ["Ga", 0.0, 0.5, 0.2209], ["Ga", 0.1667, 0.8333, 0.2209], ["Ga", 0.0, 0.0, 0.2209], ["Ga", 0.1667, 0.3333, 0.2209], ["Ga", 0.3333, 0.6667, 0.2209], ["Ga", 0.3333, 0.1667, 0.2209], ["Ga", 0.5, 0.5, 0.2209], ["Ga", 0.6667, 0.8333, 0.2209], ["Ga", 0.5, 0.0, 0.2209], ["Ga", 0.6667, 0.3333, 0.2209], ["Ga", 0.8333, 0.6667, 0.2209], ["Ga", 0.8333, 0.1667, 0.2209], ["N", 0.1667, 0.6667, 0.2345], ["N", 0.3333, 1.0, 0.2345], ["N", 0.1667, 0.1667, 0.2345], ["N", 0.3333, 0.5, 0.2345], ["N", 0.5, 0.8333, 0.2345], ["N", 0.5, 0.3333, 0.2345], ["N", 0.6667, 0.6667, 0.2345], ["N", 0.8333, 1.0, 0.2345], ["N", 0.6667, 0.1667, 0.2345], ["N", 0.8333, 0.5, 0.2345], ["N", 0.0, 0.8333, 0.2345], ["N", 1.0, 0.3333, 0.2345], ["H", 0.3333, 1.0, 0.2562], ["H", 0.1667, 0.1667, 0.2562], ["H", 0.3333, 0.5, 0.2562], ["H", 0.5, 0.8333, 0.2562], ["H", 0.6667, 0.6667, 0.2562], ["H", 0.6667, 0.1667, 0.2562], ["H", 0.8333, 0.5, 0.2562], ["H", 0.0, 0.8333, 0.2562], ["H", 1.0, 0.3333, 0.2562], ["Hf", 0.0813, 0.2331, 0.7222], ["O", 0.3947, 0.5899, 0.7911], ["O", 0.1889, 0.2451, 0.8402], ["O", 0.5262, 0.4945, 0.6337], ["Hf", 0.1161, 0.9286, 0.7223], ["Hf", 0.9405, 0.3137, 0.7861], ["O", 0.2378, 0.7082, 0.855], ["O", 0.4976, 0.5097, 0.9599], ["Sr", 0.2678, 0.9674, 0.8011], ["O", 0.977, 0.3397, 0.7114], ["O", 0.4987, 0.6256, 0.9063], ["O", 0.1586, 0.9862, 0.9056], ["O", 0.0987, 0.8468, 0.6833], ["O", 0.2194, 0.389, 0.687], ["Hf", 0.3108, 0.4288, 0.8203], ["O", 0.7921, 0.8003, 0.6846], ["O", 0.3739, 0.8962, 0.6901], ["O", 0.4787, 0.6691, 0.6821], ["N", 0.3218, 0.1633, 0.638], ["Hf", 0.6512, 0.0021, 0.945], ["O", 0.1852, 0.3552, 0.9635], ["O", 0.3317, 0.6586, 0.9612], ["O", 0.4068, 0.843, 0.7738], ["O", 0.9923, 0.7082, 0.8517], ["O", 0.2618, 0.5878, 0.7331], ["O", 0.0231, 0.2349, 0.7613], ["O", 0.0394, 0.7275, 0.7388], ["Hf", 0.9976, 0.6636, 0.6604], ["N", 0.672, 0.9814, 0.6888], ["Hf", 0.0462, 0.5397, 0.7176], ["Hf", 0.8359, 0.746, 0.8293], ["O", 0.6801, 0.5785, 0.8483], ["O", 0.9874, 0.128, 0.6843], ["N", 0.6552, 0.8312, 0.9583], ["Sr", 0.4622, 0.2405, 0.93], ["O", 0.296, 0.3275, 0.7339], ["O", 0.0038, 0.018, 0.6358], ["Hf", 0.7974, 0.9467, 0.8831], ["O", 0.3286, 0.8298, 0.9037], ["O", 0.5447, 0.2694, 0.7488], ["O", 0.2741, 0.3085, 0.913], ["O", 0.4903, 0.0129, 0.9608], ["O", 0.7454, 0.2234, 0.7702], ["Sr", 0.7795, 0.26, 0.6748], ["Hf", 0.154, 0.1888, 0.6567], ["Hf", 0.5085, 0.3182, 0.6549], ["O", 0.6397, 0.4946, 0.9109], ["N", 0.1616, 0.3392, 0.6327], ["Hf", 0.4139, 0.2458, 0.7183], ["O", 0.2326, 0.1111, 0.6924], ["O", 0.5168, 0.1309, 0.8061], ["O", 0.7334, 0.5339, 0.7746], ["N", 0.8406, 0.6836, 0.9572], ["O", 0.8115, 0.127, 0.6362], ["O", 0.7327, 0.0543, 0.9073], ["Hf", 0.532, 0.4881, 0.8766], ["O", 0.0285, 0.5023, 0.7612], ["Hf", 0.6372, 0.6385, 0.6649], ["Hf", 0.8213, 0.9823, 0.6618], ["Hf", 0.1974, 0.5101, 0.6548], ["O", 0.1558, 0.6267, 0.6823], ["Sr", 0.0106, 0.192, 0.9324], ["O", 0.1659, 0.8263, 0.6348], ["O", 0.8408, 0.9072, 0.8445], ["O", 0.6557, 0.8142, 0.6376], ["O", 0.2972, 0.0387, 0.7411], ["O", 0.4627, 0.3969, 0.8014], ["O", 0.5792, 0.8532, 0.8662], ["O", 0.4626, 0.9787, 0.6374], ["O", 0.0222, 0.5137, 0.636], ["Hf", 0.5766, 0.5796, 0.7799], ["Hf", 0.3916, 0.7076, 0.8804], ["O", 0.8921, 0.5298, 0.6919], ["Hf", 0.2946, 0.9808, 0.663], ["Hf", 0.9484, 0.6316, 0.7768], ["Hf", 0.3932, 0.5229, 0.7136], ["O", 0.6602, 0.3278, 0.9588], ["O", 0.0468, 0.7086, 0.9117], ["Hf", 0.4959, 0.8559, 0.6662], ["O", 0.968, 0.7979, 0.7959], ["N", 0.1227, 0.4327, 0.8151], ["Hf", 0.6347, 0.303, 0.7868], ["O", 0.3487, 0.6727, 0.6348], ["O", 0.2206, 0.9985, 0.8526], ["Sr", 0.8405, 0.4742, 0.9258], ["O", 0.1641, 0.8362, 0.9608], ["O", 0.8319, 0.8261, 0.9099], ["N", 0.9967, 0.1239, 0.8813], ["O", 0.6937, 0.7541, 0.7994], ["Hf", 0.2094, 0.1504, 0.8767], ["O", 0.6705, 0.3282, 0.6358], ["O", 0.1391, 0.6955, 0.7993], ["Hf", 0.6724, 0.6744, 0.9373], ["Hf", 0.0088, 0.2588, 0.8491], ["Sr", 0.5071, 0.0168, 0.7354], ["Hf", 0.0471, 0.5591, 0.8364], ["Hf", 0.0104, 0.8519, 0.9368], ["O", 0.8289, 0.6561, 0.639], ["Hf", 0.3257, 0.483, 0.9358], ["O", 0.5552, 0.6333, 0.7407], ["O", 0.007, 0.0161, 0.7324], ["O", 0.0272, 0.0101, 0.9607], ["Sr", 0.6282, 0.9518, 0.8156], ["O", 0.4992, 0.182, 0.686], ["O", 0.0324, 0.5303, 0.9584], ["Hf", 0.167, 0.8317, 0.8774], ["O", 0.8744, 0.4589, 0.8075], ["O", 0.8623, 0.1707, 0.8201], ["N", 0.5168, 0.4423, 0.6909], ["O", 0.2311, 0.5602, 0.9104], ["Hf", 0.2639, 0.6455, 0.7749], ["O", 0.3891, 0.5394, 0.8554], ["O", 0.4261, 0.2818, 0.8748], ["Hf", 0.1977, 0.6921, 0.9375], ["O", 0.9784, 0.4077, 0.8657], ["O", 0.8179, 0.1527, 0.9632], ["Sr", 0.7532, 0.869, 0.7296]]}, "definitions": "The barrier for holes is the channel's valence edge less the insulator's, and that for electrons is the insulator's conduction edge less the channel's. By our own rule, the glass's valence edge passes over one filled level for every 20 anions, which in oxides usually puts it 0.2 to 0.7 eV under the highest, and with nitrogen can put it further. Its conduction edge passes over up to as many empty levels that are spread over fewer than ten atoms.", "run_times": ["r²SCAN and HSE06 on the channel's crystal (4 atoms): 11 s on 16 vCPUs (Intel Xeon).", "melt, quench and vibrations of the glass with PET-MAD, 6 runs (95 atoms): 1,537 to 1,838 s each on 4 vCPUs (AMD EPYC).", "r²SCAN relaxation of the glass in the DFT code, 6 runs (95 atoms): 210 to 334 s each on 16 vCPUs (AMD EPYC).", "levels of the glass in the DFT code, once with HSE06 and twice with dielectric-dependent PBE0, 6 runs (95 atoms): 499 to 830 s each on 16 vCPUs (AMD EPYC, Intel Xeon).", "melt and quench of the insulator on the channel with PET-MAD, 10 runs (285 atoms): 581 to 1,818 s each on 16 vCPUs (AMD EPYC, Intel Xeon).", "r²SCAN relaxation of the stack in the DFT code, 10 runs (375 atoms): 458 to 1,048 s each on 16 vCPUs (AMD EPYC)."]}